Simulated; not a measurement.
{"what": "The passage of one Bi atom through monolayer 1H-WSe₂ with O in place of one Se of the upper face.", "series": ["Metals through monolayer 1H-WSe₂ with O in place of one Se of the upper face (the metal changes)", "Bi through openings in monolayer 1H-WSe₂ (the opening changes)", "Bi through sheets with O in place of one chalcogen of the upper face (the sheet changes)"], "method": "Plane-wave PAW DFT in our DFT code, with a smooth cutoff about 540 eV, Gaussian smearing of 0.01 eV, a dipole correction and a search for lower electronic states at each minimum and top. Structures, and every value that names no other method, are from r²SCAN+rVV10 on Γ alone, at its own lattice constant. The values of HSE06+rVV10, rev-vdW-DF2, RPBE are single points at those structures, and not their own minima or saddles. HSE06's rVV10 has our DFT code's own fitted damping. RPBE has no dispersion. Each value under energies includes the change that r²SCAN+rVV10 gave on a Γ-centred 3×3 k-mesh. The periodic cell is neutral, with one guest, and the sheet free-standing, with no substrate, metal film or field. Energies are static, with no zero-point or thermal terms, and with collinear spin and no spin–orbit coupling.", "search": "The learned potential PET-MAD-S 1.6 proposed the structures: it dropped the atom on up to ten spots of each face (or of one, where they're alike) and put it at 16 random places in the sheet, all within 2.5 Å of the defect's middle, and relaxed 10 ways through, of which 3 had their minima relaxed in DFT. The minima and tops given here were then relaxed in r²SCAN+rVV10, with every atom free and the cell fixed, the tops by a climbing elastic band. The atom was also dropped into the widest channel in r²SCAN+rVV10 itself. The path is the lowest over all those hops, which may be joined through copies by symmetry. Hops that looked far lower than the highest weren't climbed. No path was tried on which the atom stays behind in place of one of the sheet's, so a lower route may exist.", "lab_check": "The barriers are unchecked, as we found no measured one for a metal's passage through a known opening. Against related measurements, mostly on supported sheets or bulk crystals, r²SCAN+rVV10 missed two of our marks. Taking a top under the free atom's energy plus 0.3 eV as passable, it gave 4 of 5 reported outcomes (3 of them inferred with DFT's help), but not the only one that was blocked, Au at bilayer silica. For K on graphene it gave a binding 46% (0.46 eV) stronger, and a height just over 7% lower, than those on graphite, against marks of 25% and 7%. It met our marks on 6 bond lengths in graphene's holes (1.2% off on average; 4 are EXAFS fits of N-doped carbon powders) and on adatoms' sites and magnetism (5 of 6 right, but not Co's site).", "known_errors": "The search can miss a lower path or minimum. A second one, with other random starts and twice the effort, moved 5 of 58 random cases' barriers by over 0.1 eV: one down by 0.4 eV (53%), and four up by 8 to 14%. Another learned potential led DFT to a barrier over 0.1 eV lower in 2 of 27 (by 4 to 5%), and to such a deeper minimum in 1 of 28 (by 7% of its binding). Cells about twice as large moved 10 barriers by 0.05 eV on average (1.5% of their mean, but 45% of the smallest), and their binding energies by up to 7%, though the cases that depend most on the k-mesh weren't among them. In 4 cases VASP, on the same structures, differed by up to 0.02 eV in the barrier (at most 8%) and up to 0.13 eV in the binding energy (29% of that one).", "definitions": "A minimum counts if the guest has pulled none of the sheet's atoms from its place and lies within 3.3 Å of the defect's axis, or else only where no other was found. A landing is the lowest such one that an atom dropped from that side relaxed into, which can lie within the sheet, or at which the proposed paths stopped at over 2.2 Å from the middle on that side, if the way from there has the same top. A barrier is the path's top over that landing, so it leaves out the energy to get away again afterwards. The binding energy is the free atom's and the empty sheet's, less that of the deepest minimum that counts, which needn't lie on the path. A height is over the sheet's middle plane, as that lies about the atom. The solid metal is rhombohedral Bi.", "empty_sheet": {"cell": "W27Se53O1", "unstrained_lattice_constant_A": 3.299, "faces_are_alike": false, "widest_straight_channel_radius_to_the_nuclei_A": 1.84, "cell_moment_muB": {"r²SCAN+rVV10": 0.0, "HSE06+rVV10": 0.0, "rev-vdW-DF2": 0.0, "RPBE": 0.0}, "highest_filled_and_lowest_empty_level_from_the_upper_vacuum_eV": {"r²SCAN+rVV10": [-5.39, -3.72], "HSE06+rVV10": [-5.61, -3.57]}, "about": "This is the lowest form that was found from starts near the plain cut. One whose atoms have hopped to other sites could be lower.", "largest_move_as_the_opening_relaxed_A": 0.24}, "free_atom_moment_muB": {"r²SCAN+rVV10": 3.0, "HSE06+rVV10": 3.0, "rev-vdW-DF2": 3.0, "RPBE": 3.0}, "outcome": "In r²SCAN+rVV10 the cell's moment is 3 μB at the upper landing and 1 at the top, so the barrier assumes that the spin changes freely on the way.", "energies": {"barrier_from_above_eV": {"r²SCAN+rVV10": 6.29, "HSE06+rVV10": 5.77, "rev-vdW-DF2": 5.9, "RPBE": 6.47}, "barrier_from_below_eV": {"r²SCAN+rVV10": 6.13, "HSE06+rVV10": 5.6, "rev-vdW-DF2": 5.74, "RPBE": 6.5}, "binding_energy_eV": {"r²SCAN+rVV10": 0.44, "HSE06+rVV10": 0.5, "rev-vdW-DF2": 0.47, "RPBE": -0.09}, "top_over_the_free_atom_eV": {"r²SCAN+rVV10": 5.85, "HSE06+rVV10": 5.27, "rev-vdW-DF2": 5.42, "RPBE": 6.56}, "deepest_minimum_over_the_solid_metal_eV": {"r²SCAN+rVV10": 2.1}, "top_over_the_solid_metal_eV": {"r²SCAN+rVV10": 8.4}, "deepest_minimum_over_an_adatom_on_the_perfect_sheet_eV": {"r²SCAN+rVV10": -0.15, "HSE06+rVV10": -0.15, "rev-vdW-DF2": -0.14, "RPBE": 0.03}, "top_over_an_adatom_on_the_perfect_sheet_eV": {"r²SCAN+rVV10": 6.14, "HSE06+rVV10": 5.61, "rev-vdW-DF2": 5.75, "RPBE": 6.5}}, "agreement": {"barrier_from_above": "The 4 functionals span 0.70 eV (11% of r²SCAN+rVV10's value), and agree on the sign.", "binding_energy": "The 4 functionals span 0.59 eV (134% of r²SCAN+rVV10's value), and differ in sign.", "top_over_the_free_atom": "The 4 functionals span 1.29 eV (22% of r²SCAN+rVV10's value), and agree on the sign."}, "rates": {"about": "log₁₀ of the passages a second of an atom at the upper landing, by Arrhenius's law with an assumed, and not calculated, attempt frequency of 10¹³ per second. It leaves out getting away on the far side, and the atom's leaving by easier ways.", "at_100_C": {"r²SCAN+rVV10": -72.0, "HSE06+rVV10": -64.9, "rev-vdW-DF2": -66.7, "RPBE": -74.4, "spread_in_decades": 9.5}, "at_400_C": {"r²SCAN+rVV10": -34.1, "HSE06+rVV10": -30.2, "rev-vdW-DF2": -31.2, "RPBE": -35.4, "spread_in_decades": 5.2}}, "landing_from_above": {"height_A": 4.18, "nearest_neighbours_A": {"O": [3.09]}, "guest_hirshfeld_moment_muB": 2.58, "guest_bader_charge_e": 0.13, "largest_move_of_a_sheet_atom_A": 0.01, "cell_moment_muB": {"r²SCAN+rVV10": 3.0, "HSE06+rVV10": 3.0, "rev-vdW-DF2": 3.0, "RPBE": 3.0}, "highest_filled_and_lowest_empty_level_from_the_upper_vacuum_eV": {"r²SCAN+rVV10": [-5.18, -3.73], "HSE06+rVV10": [-5.41, -3.58]}}, "landing_from_below": {"height_A": -4.86, "nearest_neighbours_A": {"Se": [3.68, 3.68, 3.83]}, "guest_hirshfeld_moment_muB": 2.68, "guest_bader_charge_e": 0.07, "largest_move_of_a_sheet_atom_A": 0.01, "cell_moment_muB": {"r²SCAN+rVV10": 3.0, "HSE06+rVV10": 3.0, "rev-vdW-DF2": 3.0, "RPBE": 3.0}, "highest_filled_and_lowest_empty_level_from_the_upper_vacuum_eV": {"r²SCAN+rVV10": [-5.24, -3.72], "HSE06+rVV10": [-5.46, -3.58]}}, "top_of_the_path": {"height_A": -1.08, "nearest_neighbours_A": {"O": [2.5], "Se": [2.59, 2.67], "W": [2.65, 2.82, 3.28]}, "guest_hirshfeld_moment_muB": 0.18, "guest_bader_charge_e": 0.63, "sheet_bonds_opened": ["O–W from 2.06 to 3.90 Å", "Se–W from 2.54 to 5.12 Å"], "sheet_bonds_made": ["Se–W from 4.29 to 2.77 Å", "Se–W from 4.23 to 2.62 Å"], "largest_move_of_a_sheet_atom_A": 1.68, "cell_moment_muB": {"r²SCAN+rVV10": 1.0, "HSE06+rVV10": 1.0, "rev-vdW-DF2": 1.0, "RPBE": 1.0}, "highest_filled_and_lowest_empty_level_from_the_upper_vacuum_eV": {"r²SCAN+rVV10": [-4.65, -4.17], "HSE06+rVV10": [-4.87, -4.04]}, "energy_of_bending_the_sheet_alone_eV": 7.15}, "path": {"about": "From above to below, in r²SCAN+rVV10, without the finer mesh. Energies count from the landing from above, and the images' include the smearing's entropy.", "steps": [{"minimum_eV": 0.0, "height_A": 4.18, "nearest_neighbours_A": {"O": [3.09]}}, {"hop": "climbed", "top_eV": 5.8, "images_height_A": [4.18, 3.58, 2.95, 2.57, 2.3, 2.06, 1.48, 0.58, 0.02], "images_eV": [0.0, 0.4, 1.58, 1.52, 3.05, 4.1, 4.86, 5.8, 5.59], "images_cell_moment_muB": [3.0, 3.0, 1.0, 1.0, 1.0, 1.0, 1.0, 1.0, 1.0], "its_dips_relaxed": [{"minimum_eV": 1.41, "height_A": 2.61, "nearest_neighbours_A": {"O": [2.12], "W": [2.95]}}]}, {"minimum_eV": 5.59, "height_A": 0.02, "nearest_neighbours_A": {"O": [2.16], "W": [2.57, 2.61, 3.1, 3.17], "Se": [2.62]}}, {"hop": "climbed", "top_eV": 6.26, "images_height_A": [0.02, -0.2, -0.58, -1.08, -1.99, -2.47, -2.77], "images_eV": [5.59, 5.66, 5.99, 6.26, 5.53, 4.87, 4.48], "images_cell_moment_muB": [1.0, 1.0, 1.0, 1.0, 1.0, 1.0, 1.0]}, {"minimum_eV": 4.48, "height_A": -2.77, "nearest_neighbours_A": {"Se": [2.63, 2.76, 2.86], "W": [2.77]}}, {"hop": "not climbed, as it looked far lower than the highest"}, {"minimum_eV": 0.53, "height_A": -4.26, "nearest_neighbours_A": {"Se": [2.65]}}, {"hop": "not climbed, as it looked far lower than the highest"}, {"minimum_eV": 0.6, "height_A": -4.34, "nearest_neighbours_A": {"Se": [2.63]}}, {"hop": "not climbed, as it looked far lower than the highest"}, {"minimum_eV": 0.16, "height_A": -4.86, "nearest_neighbours_A": {"Se": [3.68, 3.68, 3.83]}}], "crosses_this_far_from_the_axis_A": 1.2, "higher_paths_tops_eV": [6.71, 6.78]}, "structures": {"about": "Cartesian positions in Å, from r²SCAN+rVV10, of the guest and of 24 of the sheet's atoms about its way.", "cell": [[14.846, 8.572, 0.0], [-14.846, 8.572, 0.0], [0.0, 0.0, 17.0]], "empty": ["W 3.28 -1.89 -0.03", "W 1.55 0.89 -0.09", "Se 3.20 0.01 1.63", "Se 3.30 0.01 -1.69", "Se -4.93 2.85 1.68", "W -1.55 0.89 -0.09", "O 0.00 0.00 0.94", "Se 0.00 0.00 -1.90", "W -3.29 3.79 0.00", "Se -1.61 2.77 1.63", "Se -1.66 2.85 -1.69", "W 0.00 3.79 -0.03", "Se 1.61 2.77 1.63", "Se 1.66 2.85 -1.69", "W 3.29 3.79 0.00", "W -3.28 -1.89 -0.03", "Se -1.59 -2.78 1.63", "Se -1.64 -2.86 -1.69", "W 0.00 -1.79 -0.09", "Se 1.59 -2.78 1.63", "Se 1.64 -2.86 -1.69", "W -4.93 0.96 0.00", "Se -3.20 0.01 1.63", "Se -3.30 0.01 -1.69"], "landing_from_above": ["Bi 0.00 0.00 4.02", "W 3.28 -1.89 -0.03", "W 1.55 0.90 -0.10", "Se 3.20 0.01 1.63", "Se 3.30 0.01 -1.70", "Se -4.93 2.85 1.68", "W -1.55 0.90 -0.10", "O 0.00 0.00 0.94", "Se 0.00 0.00 -1.90", "W -3.29 3.79 0.00", "Se -1.61 2.76 1.63", "Se -1.66 2.85 -1.70", "W 0.00 3.78 -0.03", "Se 1.61 2.76 1.63", "Se 1.66 2.85 -1.70", "W 3.29 3.79 0.00", "W -3.28 -1.89 -0.03", "Se -1.59 -2.77 1.63", "Se -1.64 -2.86 -1.70", "W 0.00 -1.79 -0.10", "Se 1.59 -2.77 1.63", "Se 1.64 -2.86 -1.70", "W -4.93 0.96 0.00", "Se -3.20 0.01 1.63", "Se -3.30 0.01 -1.70"], "landing_from_below": ["Bi 0.00 2.34 -4.93", "W 3.28 -1.89 -0.03", "W 1.55 0.89 -0.10", "Se 3.20 0.01 1.63", "Se 3.30 0.01 -1.70", "Se -4.93 2.85 1.68", "W -1.55 0.89 -0.10", "O 0.00 0.00 0.94", "Se 0.00 0.00 -1.91", "W -3.29 3.79 0.01", "Se -1.61 2.77 1.63", "Se -1.66 2.85 -1.69", "W 0.00 3.79 -0.03", "Se 1.61 2.77 1.63", "Se 1.66 2.85 -1.69", "W 3.29 3.79 0.01", "W -3.28 -1.89 -0.03", "Se -1.59 -2.78 1.63", "Se -1.63 -2.86 -1.69", "W 0.00 -1.79 -0.09", "Se 1.59 -2.78 1.63", "Se 1.63 -2.86 -1.69", "W -4.92 0.96 0.00", "Se -3.20 0.01 1.63", "Se -3.30 0.01 -1.70"], "top_of_the_path": ["Bi -0.81 1.01 -1.37", "W 3.42 -1.97 -0.10", "W 1.83 0.74 -0.40", "Se 3.25 -0.04 1.52", "Se 3.65 -0.10 -1.84", "Se -4.87 2.79 1.67", "W -3.02 1.72 -0.08", "O 0.32 -0.23 0.49", "Se 0.80 -0.65 -2.53", "W -3.32 4.24 0.06", "Se -1.60 2.99 1.54", "Se -1.80 3.44 -1.90", "W 0.03 3.95 -0.18", "Se 1.56 2.62 1.38", "Se 1.75 2.89 -1.87", "W 3.30 3.75 -0.07", "W -3.36 -1.96 -0.06", "Se -1.48 -2.65 1.49", "Se -1.65 -2.88 -1.77", "W 0.24 -2.00 -0.33", "Se 1.69 -2.81 1.55", "Se 1.91 -3.14 -1.80", "W -5.33 0.70 0.08", "Se -3.38 -0.06 1.62", "Se -3.68 -0.12 -1.76"]}, "run_times": ["relaxation with r²SCAN+rVV10 in our DFT code (3 atoms): 8 s on 8 vCPUs (AMD EPYC).", "starting structures, relaxed by the learned potential PET-MAD-S 1.6 (81 atoms): 41 s on 4 vCPUs (AMD EPYC).", "r²SCAN+rVV10 relaxations in our DFT code, with searches for lower electronic states, 19 runs (81 to 82 atoms): 166 to 3,182 s each on 16 vCPUs (AMD EPYC, Intel Xeon).", "a search for resting places and paths, by the learned potential PET-MAD-S 1.6 (82 atoms): 1,309 s on 8 vCPUs (Intel Xeon).", "r²SCAN+rVV10 climbing elastic band in our DFT code, with a search for lower electronic states at its top, 5 runs (82 atoms): 3,104 to 7,200 s each on 16 vCPUs (AMD EPYC, Intel Xeon).", "single points in our DFT code, with searches for lower electronic states, by r²SCAN+rVV10, rev-vdW-DF2, RPBE, 5 runs (1 to 82 atoms): 77 to 3,432 s each on 16 vCPUs (AMD EPYC, Intel Xeon).", "HSE06+rVV10 single point in our DFT code, started from r²SCAN+rVV10's, with searches for lower electronic states, 3 runs (82 atoms): 57 to 104 s each on one H100.", "single points in our DFT code, with searches for lower electronic states, by r²SCAN+rVV10 (81 atoms): 391 s on 16 vCPUs (Intel Xeon).", "HSE06+rVV10 single point in our DFT code, started from r²SCAN+rVV10's, with searches for lower electronic states, 2 runs (1 to 81 atoms): 13 to 51 s each on one H200.", "r²SCAN+rVV10 relaxation of the solid metal in our DFT code (2 atoms): 20 s on 8 vCPUs (AMD EPYC)."]}